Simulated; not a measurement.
{"material": "amorphous Si₀.₇La₀.₃O₁.₈₅ on GaN", "family": "amorphous insulators on GaN and silicon carbide", "design": {"channel": "GaN", "host": "Si", "guest": "La", "share": 0.3, "nitrogen": 0}, "what": "one cell of amorphous Si₀.₇La₀.₃O₁.₈₅", "formula": "La12O74Si28", "method": "Quenched from the melt with the learned potential PET-MAD, which also gave the vibrations, and relaxed with its cell in r²SCAN (our DFT code). The gap with vibrations is from one snapshot, so its difference from the gap at rest is noisy. A gap is at Γ. It passes over one filled level for every 20 anions, and up to as many empty ones that are spread over fewer than ten atoms. The optical permittivity is from r²SCAN in VASP.", "check_against_measurements": {"summary": "Barriers for holes were compared with 18 photoemission values from three groups, mostly of simple oxides on GaN. A change of insulator within one group's values was 0.63 eV off, against 1.03 eV for predicting no change, but among the metal oxides alone it was hardly better than predicting no change. Barriers for electrons failed the same check (1.6 eV off, no better than no change), and oxynitrides, the interface's own dipole and the other properties are unchecked.", "properties": {"barrier for holes": {"bar": "missed, with an error in a change of 0.63 eV, where 0.5 was allowed and predicting no change gives 1.03", "least_change_taken_as_resolved": "0.65 eV"}}, "failed": {"barrier for electrons": "an error in a change of 1.63 eV, against a bar of 0.50 and 1.60 for predicting no change"}}, "known_limit": "Against 12 measured cases on GaN and SiC, ten of this method's conduction edges were within about 0.8 eV, as often high as low. MgO's was about 3 eV too low, and that of an oxide of Al and Ti 1.5 eV too high. So a change in the barrier for electrons between insulators was no better than predicting none.", "caveats": ["By our own rule, a cell is partly crystallised if its cations' strongest Bragg peak is over half a perfect crystal's. Glassy ones have 0.15 to 0.4 of it, and some lie between.", "The hybrid's gaps of these glasses can miss those of real films by about 2 eV either way. Silica's is 9.9 eV against a measured 8.9 (Afanas'ev and Stesmans, 2000), and MgO's barriers on GaN are 2.3 eV for holes and 0.1 for electrons, against a measured 1.2 and 2.8 (Supardan and colleagues, 2019)."], "quench_ps": 13.8, "partly_crystallised": false, "density_g_cm3": 3.335, "optical_permittivity_zz": 2.543, "gap_ev": {"r2scan": 4.943, "hse06": 5.852, "dielectric_dependent_pbe0": 7.962, "dielectric_dependent_pbe0_with_vibrations": 7.43}, "cations": {"La": {"anions_around": 6.167, "median_bond_angstrom": 2.465}, "Si": {"anions_around": 4.0, "median_bond_angstrom": 1.621}}, "largest_force_left_ev_angstrom": 0.232, "structure_from_learned_potential": {"lattice_angstrom": [[12.124, 0.0, 0.0], [0.0, 12.124, 0.0], [0.0, 0.0, 12.124]], "sites_fractional": [["O", 0.9884, 0.6089, 0.3446], ["O", 0.3189, 0.153, 0.4867], ["O", 0.9568, 0.4207, 0.4428], ["Si", 0.8311, 0.7346, 0.0739], ["La", 0.1245, 0.6252, 0.5301], ["O", 0.4419, 0.6866, 0.6905], ["O", 0.931, 0.7116, 0.1568], ["Si", 0.1179, 0.9207, 0.3329], ["Si", 0.4523, 0.2686, 0.1957], ["O", 0.2057, 0.3702, 0.0042], ["La", 0.8888, 0.5669, 0.729], ["O", 0.9565, 0.4923, 0.1651], ["O", 0.8714, 0.9749, 0.8245], ["La", 0.6802, 0.1407, 0.3536], ["Si", 0.1263, 0.1384, 0.238], ["La", 0.4143, 0.5026, 0.3696], ["Si", 0.0462, 0.3218, 0.736], ["O", 0.2617, 0.6202, 0.3519], ["Si", 0.5734, 0.2244, 0.596], ["O", 0.5904, 0.7575, 0.8228], ["O", 0.9851, 0.9207, 0.33], ["O", 0.5603, 0.8338, 0.4146], ["Si", 0.6021, 0.6723, 0.1202], ["Si", 0.1344, 0.4509, 0.9235], ["O", 0.7971, 0.4238, 0.0359], ["O", 0.3694, 0.9476, 0.5668], ["O", 0.1582, 0.2048, 0.3524], ["La", 0.4841, 0.9216, 0.7117], ["O", 0.514, 0.5846, 0.5099], ["Si", 0.8982, 0.5396, 0.4268], ["O", 0.5047, 0.1036, 0.5911], ["O", 0.9361, 0.2844, 0.1075], ["O", 0.5852, 0.2011, 0.9439], ["O", 0.2569, 0.1606, 0.9437], ["O", 0.5159, 0.7637, 0.065], ["Si", 0.9261, 0.4096, 0.0658], ["Si", 0.2868, 0.2361, 0.3856], ["O", 0.4318, 0.0977, 0.8208], ["O", 0.379, 0.807, 0.844], ["O", 0.3634, 0.2109, 0.2815], ["O", 0.7123, 0.6491, 0.6645], ["O", 0.9643, 0.9059, 0.5488], ["O", 0.367, 0.3007, 0.8179], ["Si", 0.9977, 0.6094, 0.2114], ["O", 0.9938, 0.1407, 0.2467], ["O", 0.6267, 0.5593, 0.0545], ["O", 0.0443, 0.199, 0.7953], ["O", 0.9774, 0.1261, 0.6115], ["O", 0.934, 0.3816, 0.7082], ["O", 0.287, 0.3599, 0.4295], ["Si", 0.3197, 0.1765, 0.8275], ["Si", 0.098, 0.1355, 0.6854], ["O", 0.1478, 0.7963, 0.6117], ["O", 0.6335, 0.0433, 0.7941], ["Si", 0.8915, 0.8558, 0.8754], ["O", 0.6246, 0.9785, 0.2504], ["O", 0.1529, 0.9535, 0.4577], ["O", 0.0031, 0.4344, 0.9594], ["O", 0.6994, 0.4975, 0.8576], ["La", 0.8068, 0.0339, 0.6614], ["Si", 0.4623, 0.7042, 0.8268], ["O", 0.7169, 0.734, 0.1457], ["La", 0.6424, 0.0614, 0.0697], ["O", 0.013, 0.8051, 0.8742], ["O", 0.1244, 0.0013, 0.6736], ["O", 0.6755, 0.8646, 0.6559], ["O", 0.8215, 0.6318, 0.9866], ["O", 0.5586, 0.1884, 0.1868], ["O", 0.1767, 0.201, 0.1348], ["O", 0.1667, 0.0124, 0.2477], ["O", 0.8392, 0.8479, 0.004], ["O", 0.5775, 0.2479, 0.7315], ["Si", 0.8936, 0.9217, 0.4294], ["Si", 0.8835, 0.2033, 0.1989], ["Si", 0.2551, 0.2529, 0.0405], ["Si", 0.2175, 0.6899, 0.2492], ["O", 0.1398, 0.3965, 0.7985], ["O", 0.6945, 0.1929, 0.5498], ["La", 0.5145, 0.421, 0.8738], ["Si", 0.4378, 0.5733, 0.6186], ["O", 0.4978, 0.3096, 0.5311], ["La", 0.3181, 0.3452, 0.6299], ["O", 0.4764, 0.0348, 0.3892], ["La", 0.9668, 0.2409, 0.4596], ["O", 0.0753, 0.6074, 0.7067], ["O", 0.3816, 0.2727, 0.0795], ["O", 0.83, 0.2557, 0.3093], ["La", 0.1716, 0.7289, 0.8173], ["Si", 0.4362, 0.7606, 0.1754], ["O", 0.4343, 0.8751, 0.2408], ["Si", 0.7364, 0.5276, 0.9788], ["O", 0.2418, 0.1548, 0.7221], ["O", 0.1659, 0.8031, 0.2975], ["O", 0.5193, 0.6606, 0.2299], ["O", 0.8135, 0.7676, 0.803], ["O", 0.9203, 0.6061, 0.5425], ["O", 0.449, 0.5945, 0.8955], ["O", 0.1253, 0.6252, 0.1789], ["Si", 0.0989, 0.9138, 0.5759], ["O", 0.3123, 0.5425, 0.5741], ["O", 0.8095, 0.8246, 0.4176], ["O", 0.8343, 0.0428, 0.4414], ["Si", 0.4099, 0.0547, 0.5053], ["Si", 0.562, 0.1497, 0.8249], ["La", 0.6841, 0.6991, 0.4723], ["O", 0.1729, 0.5746, 0.9239], ["O", 0.7751, 0.5523, 0.3847], ["O", 0.792, 0.1196, 0.1522], ["Si", 0.6965, 0.7589, 0.736], ["O", 0.1135, 0.2759, 0.6207], ["O", 0.4801, 0.3899, 0.237], ["O", 0.4651, 0.4694, 0.6981], ["O", 0.3141, 0.7157, 0.1589], ["Si", 0.5286, 0.9236, 0.3271]]}, "structure_after_r2scan": {"lattice_angstrom": [[11.522, 0.234, -0.216], [0.234, 12.711, 0.356], [-0.216, 0.356, 12.384]], "sites_fractional": [["O", 0.9725, 0.6073, 0.3598], ["O", 0.3257, 0.1705, 0.4763], ["O", 0.8946, 0.4162, 0.3866], ["Si", 0.8079, 0.7304, 0.0707], ["La", 0.1031, 0.6282, 0.5433], ["O", 0.4466, 0.685, 0.6659], ["O", 0.887, 0.713, 0.1796], ["Si", 0.1198, 0.9134, 0.3777], ["Si", 0.4606, 0.301, 0.1914], ["O", 0.1917, 0.3133, 0.0321], ["La", 0.8706, 0.5342, 0.7291], ["O", 0.9484, 0.5106, 0.1796], ["O", 0.908, 0.934, 0.8199], ["La", 0.7063, 0.1226, 0.3555], ["Si", 0.1547, 0.1065, 0.2338], ["La", 0.416, 0.4898, 0.3584], ["Si", 0.0367, 0.3039, 0.7375], ["O", 0.261, 0.6136, 0.358], ["Si", 0.5895, 0.2572, 0.5442], ["O", 0.5951, 0.7463, 0.814], ["O", 0.9808, 0.9367, 0.376], ["O", 0.5849, 0.8698, 0.3762], ["Si", 0.5647, 0.6761, 0.1027], ["Si", 0.1271, 0.4071, 0.9518], ["O", 0.7818, 0.4283, 0.0642], ["O", 0.4188, 0.9914, 0.5748], ["O", 0.1667, 0.1989, 0.3195], ["La", 0.5007, 0.9406, 0.7329], ["O", 0.4986, 0.5874, 0.4958], ["Si", 0.8699, 0.5345, 0.4186], ["O", 0.5505, 0.1406, 0.499], ["O", 0.9434, 0.3063, 0.166], ["O", 0.5985, 0.2466, 0.8943], ["O", 0.2844, 0.1498, 0.9339], ["O", 0.4565, 0.7527, 0.0484], ["Si", 0.9187, 0.4178, 0.103], ["Si", 0.28, 0.2507, 0.3731], ["O", 0.454, 0.1186, 0.8031], ["O", 0.3802, 0.816, 0.8057], ["O", 0.38, 0.2538, 0.2857], ["O", 0.7151, 0.6619, 0.6559], ["O", 0.9724, 0.8999, 0.5886], ["O", 0.3549, 0.3072, 0.8032], ["Si", 0.9757, 0.6202, 0.2287], ["O", 0.0241, 0.1129, 0.1846], ["O", 0.5988, 0.5661, 0.0508], ["O", 0.0412, 0.1737, 0.7686], ["O", 0.0446, 0.125, 0.5728], ["O", 0.9058, 0.3459, 0.7054], ["O", 0.2583, 0.3651, 0.4178], ["Si", 0.3293, 0.1844, 0.8159], ["Si", 0.1193, 0.107, 0.6839], ["O", 0.1545, 0.7741, 0.6505], ["O", 0.6647, 0.0765, 0.7803], ["Si", 0.9137, 0.8194, 0.88], ["O", 0.6022, 0.0236, 0.2196], ["O", 0.1725, 0.926, 0.499], ["O", 0.9975, 0.4297, 0.9978], ["O", 0.6885, 0.4982, 0.8737], ["La", 0.8307, 0.0253, 0.6821], ["Si", 0.4589, 0.7104, 0.7949], ["O", 0.676, 0.7481, 0.1088], ["La", 0.6297, 0.1413, 0.0693], ["O", 0.038, 0.7619, 0.9016], ["O", 0.1413, 0.9788, 0.7053], ["O", 0.6903, 0.8748, 0.6796], ["O", 0.8097, 0.6243, 0.0019], ["O", 0.5894, 0.2469, 0.2074], ["O", 0.2442, 0.126, 0.1378], ["O", 0.1822, 0.9911, 0.2925], ["O", 0.8443, 0.828, 0.994], ["O", 0.5709, 0.2515, 0.6764], ["Si", 0.8925, 0.9031, 0.4719], ["Si", 0.915, 0.1897, 0.2123], ["Si", 0.2784, 0.2117, 0.0451], ["Si", 0.1989, 0.7007, 0.2767], ["O", 0.0978, 0.3585, 0.8366], ["O", 0.7245, 0.2489, 0.5139], ["La", 0.4874, 0.4387, 0.8702], ["Si", 0.4312, 0.5743, 0.6073], ["O", 0.4988, 0.3463, 0.493], ["La", 0.3137, 0.3521, 0.6104], ["O", 0.438, 0.0336, 0.3585], ["La", 0.9359, 0.2839, 0.5023], ["O", 0.0562, 0.5874, 0.7182], ["O", 0.4115, 0.2497, 0.0755], ["O", 0.8918, 0.1879, 0.3406], ["La", 0.1849, 0.6712, 0.836], ["Si", 0.4118, 0.7764, 0.1701], ["O", 0.4353, 0.8921, 0.206], ["Si", 0.7212, 0.5285, 0.9936], ["O", 0.2514, 0.1525, 0.7112], ["O", 0.1415, 0.7906, 0.3502], ["O", 0.5021, 0.676, 0.2236], ["O", 0.832, 0.7409, 0.8067], ["O", 0.9124, 0.5449, 0.5456], ["O", 0.416, 0.6113, 0.865], ["O", 0.1034, 0.6525, 0.1978], ["Si", 0.1148, 0.8932, 0.6144], ["O", 0.2942, 0.5445, 0.5816], ["O", 0.8414, 0.791, 0.4617], ["O", 0.8011, 0.0019, 0.487], ["Si", 0.4289, 0.0772, 0.4785], ["Si", 0.5815, 0.1793, 0.7896], ["La", 0.661, 0.7176, 0.4668], ["O", 0.2032, 0.5073, 0.9354], ["O", 0.7435, 0.5822, 0.3841], ["O", 0.7984, 0.1453, 0.1584], ["Si", 0.7099, 0.7566, 0.736], ["O", 0.1114, 0.3295, 0.6295], ["O", 0.4519, 0.4256, 0.1891], ["O", 0.4713, 0.4735, 0.6894], ["O", 0.2799, 0.7556, 0.188], ["Si", 0.518, 0.9502, 0.2919]]}, "run_times": ["r²SCAN and HSE06 on the channel's crystal in our DFT code (4 atoms): 11 s on 16 vCPUs (Intel Xeon).", "melt, quench and vibrations of the glass with PET-MAD, 6 runs (114 atoms): 1,766 to 1,977 s each on 4 vCPUs (AMD EPYC).", "r²SCAN relaxation of the glass in our DFT code, 6 runs (114 atoms): 134 to 541 s each on 16 vCPUs (AMD EPYC, Intel Xeon).", "levels of the glass in our DFT code, once with HSE06 and twice with dielectric-dependent PBE0, 6 runs (114 atoms): 305 to 503 s each on 16 vCPUs (AMD EPYC, Intel Xeon).", "melt and quench of the insulator on the channel with PET-MAD, 10 runs (291 atoms): 707 to 1,749 s each on 16 vCPUs (AMD EPYC, Intel Xeon).", "r²SCAN relaxation of the stack in our DFT code, 10 runs (381 atoms): 440 to 831 s each on 16 vCPUs (AMD EPYC, Intel Xeon)."]}